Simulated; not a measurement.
{"formula": "CaNiIn", "space_group": "Pnma", "property": "plasma frequency and Fermi velocity", "method": {"name": "r²SCAN", "program": "The DFT code and BoltzTraP2 26.3.1", "known_error": "In our tests on 28 metals, its plasma frequencies missed the measured ones by 13% in the median and were mostly too high, most of all in the magnets Fe and FeSn, at 1.7 and 2.6 times the measured."}, "notes": ["BoltzTraP2 interpolated the bands from 2520 irreducible k-points. The sums over the Fermi surface are at 300 K, without spin–orbit coupling. The plasma frequency is Drude's, unscreened. All electrons are taken to have one mean free path λ, which isn't calculated. Correlations that make electrons heavier are left out."], "values": {"plasma_frequency_eV": 3.89, "rms_fermi_velocity_1e5_m_per_s": 4.71, "resistivity_times_mean_free_path_1e-16_ohm_m2": 16.1, "lowest_plasma_frequency_eV": 3.03, "highest_plasma_frequency_eV": 4.82, "resistivity_times_mean_free_path_along_best_axis_1e-16_ohm_m2": 10.5, "resistivity_times_mean_free_path_along_worst_axis_1e-16_ohm_m2": 27.9}, "structure": {"cell": {"a": 7.183, "b": 4.304, "c": 8.096}, "sites": [["Ca", "4c", 0.0278, 0.25, 0.1773], ["Ni", "4c", 0.281, 0.25, 0.8748], ["In", "4c", 0.1501, 0.25, 0.5634]], "relaxed_in": "r²SCAN", "starting_structure": "a calculated one from the Alexandria database"}, "ground_state": {"method": "r²SCAN", "program": "dft", "energy_above_hull_meV_per_atom": 47, "magnetic_order": "none"}, "notes_on_the_results": {"notes": ["The plasma frequency is 4.82 eV along b, 3.59 along a and 3.03 along c, with a root mean square of 3.89. On their own k-mesh, these sums have 0.54 states per eV and atom at the Fermi level.", "The resistivity times λ is 10.5 × 10⁻¹⁶ Ω m² along b, 18.2 along a and 27.9 along c, with a harmonic mean of 16.1."]}, "run_times": {"this_property": ["r²SCAN single point with band energies, 10 runs (12 atoms, 200 k-points): from 10 s (bands at 69 k-points) to 45 s (bands at 1,260 k-points) on 16 vCPUs (AMD EPYC), summing to 4.0 min.", "BoltzTraP2, band interpolation and Boltzmann transport, 5 runs (12 atoms, 8 bands): from 3 s (69 irreducible k-points) to 35 s (2,520 irreducible k-points) on 4 vCPUs (AMD EPYC), summing to 54 s.", "Together these used 67 vCPU-minutes."]}}